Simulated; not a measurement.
{"formula": "La2MnPd9", "space_group": "P4/mmm", "property": "orbital make-up of the electronic states", "method": {"name": "r²SCAN, with Löwdin's projections of the states", "program": "our DFT code", "known_error": "In our tests on 61 crystals, our DFT code and VASP agreed within 0.05 eV on a centre and 1 point on a share nine times in ten, but another choice of orbitals often changes a share by 10 to 60% of itself, and typically moves a centre by 0.1 eV, or by 0.3 for an early metal's d and 0.7 for a metal's p."}, "notes": ["Our DFT code projects the states on free atoms' orbitals, made orthogonal by Löwdin's method, and our own script averages over energy, so counts and shares are approximate.", "A shell's centre is the mean energy of the middle 80% of its filled states, over all its element's atoms, and its marks are the means around their 10% and 90% points. Its count includes its share of the bonds, so a formally empty shell has one too.", "Energies are from the Fermi level, and states are counted down to −12 eV, or −17 for La 5d. A shell may have gaps between its marks, so its centre is a mean and needn't be a level. Weight in a distant band can pull a mark far out, and the centre too.", "Densities of states are of both spins, and are converged to about 5%, except beside narrow peaks and in dips. Those at the Fermi level are averaged over about 0.1 eV, so beside a steep edge they take in its tail.", "The rest of the states lies in shells that aren't named, such as most elements' outer s, or in no orbital, as between the atoms. Most metals' empty p shells aren't projected on, so their neighbours' counts and shares take in part of that weight.", "The d shell of La is wide enough to take in part of the neighbours' states, so its weight in the filled states and at the Fermi level can be too high.", "The f shell of La is empty in the free atom, so its count is mixed in from other states, and its weight in the filled states and at the Fermi level depends much on the projection.", "The remaining notes are on the crystal's structure and ground state.", "r²SCAN can give a metal moments that are too large, or that the real one lacks, and can choose the wrong order."], "caution": "The crystal's structure or ground state is in some doubt; see the notes after the results.", "values": {"filled_shells": {"La 5d": {"electrons_per_atom": 2.2, "centre_eV": -2.94, "lower_mark_eV": -4.5, "upper_mark_eV": -0.7}, "La 4f": {"electrons_per_atom": 0.3, "centre_eV": -2.35, "lower_mark_eV": -3.8, "upper_mark_eV": -0.9}, "Mn 3d": {"electrons_per_atom": 5.4, "centre_eV": -2.98, "lower_mark_eV": -4.4, "upper_mark_eV": -1.1}, "Pd 4d": {"electrons_per_atom": 9.3, "centre_eV": -2.54, "lower_mark_eV": -4.1, "upper_mark_eV": -0.9}}, "states_at_the_fermi_level_per_eV_per_atom": 0.5, "mean_states_per_eV_per_atom_in_ranges_from_the_fermi_level": {"−1.5 to 0 eV": 1.18, "−0.3 to 0 eV": 0.8, "0 to 0.3 eV": 0.3, "0 to 1.5 eV": 0.2}, "shares_at_the_fermi_level_percent": {"Pd 4d": 57, "La 5d": 14, "Mn 3d": 3, "La 4f": 1, "the rest": 25}, "states_at_the_fermi_level_per_eV_per_atom_of_its_element": {"La 5d": 0.42, "La 4f": 0.026, "Mn 3d": 0.2, "Pd 4d": 0.38}}, "structure": {"cell": {"a": 4.158, "c": 12.056}, "sites": [["La", "2g", 0, 0, 0.3217], ["Mn", "1a", 0, 0, 0], ["Pd", "1c", 0.5, 0.5, 0], ["Pd", "2e", 0, 0.5, 0.5], ["Pd", "2h", 0.5, 0.5, 0.3263], ["Pd", "4i", 0, 0.5, 0.1486]], "relaxed_in": "r²SCAN", "starting_structure": "a calculated one from the Alexandria database"}, "ground_state": {"method": "r²SCAN", "program": "our DFT code", "energy_above_hull_meV_per_atom": 31, "magnetic_order": "antiferromagnetic", "kind_of_order_is_decided_in_this_method": false}, "notes_on_the_results": {"notes": ["Within 1.5 eV of the Fermi level the density of states, per eV and atom and averaged over about 0.1 eV, is highest (1.94) at the lower end of that range. Within 1.5 eV of the Fermi level it is lowest (0.13) at +1.15 eV.", "The remaining notes are on the crystal's structure and ground state.", "The magnetic order is undecided, since the lowest states are too close to rank with confidence."]}, "run_times": {"this_property": ["Our DFT code, r²SCAN single point with density of states (24 atoms, 225 k-points, 1,296-point k-mesh for the density of states, spin-polarised): 7.8 min on 16 vCPUs (Intel Xeon)."]}}